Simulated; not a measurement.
{"formula": "ZnScInO4", "space_group": "Imma", "property": "spin–orbit splittings at the band edges", "method": {"name": "r²SCAN with spin–orbit coupling", "program": "dft", "known_error": "In our tests on 11 semiconductors with no atom heavier than tellurium, r²SCAN's split-off energies were typically 5% under the measured ones (in Carrier and Wei, arXiv:cond-mat/0403409), while its gaps are usually too narrow, and its spin splittings have had only one test against measurement (Sakano et al., arXiv:1205.3005)."}, "notes": ["The bands, and so the gap, were made self-consistent with spin–orbit coupling, with no atom moved.", "The crystal has an inversion, which with time reversal keeps every level twofold, so no band's spins are split.", "Coordinates of k are in the reciprocal axes of the conventional cell.", "The remaining notes are on the crystal's structure and ground state.", "The gap in r²SCAN is typically 20 to 30% too narrow, by our tests."], "values": {"r²SCAN_gap_without_the_coupling_eV": 3.01, "r²SCAN_gap_with_the_coupling_eV": 3.01, "valence_top_at": "near k = (0.46, 0, 0)", "conduction_bottom_at": "Γ", "valence_spin_splitting_meV": 0, "valence_spin_splitting_coefficient_α_eV_Å": 0, "conduction_spin_splitting_meV": 0, "conduction_spin_splitting_coefficient_α_eV_Å": 0}, "structure": {"cell": {"a": 6.23, "b": 6.253, "c": 8.833}, "sites": [["Zn", "4e", 0, 0.25, 0.6262], ["Sc", "4c", 0.25, 0.25, 0.25], ["In", "4a", 0, 0, 0], ["O", "8h", 0, 0.0201, 0.2472], ["O", "8i", 0.2401, 0.25, 0.0095]], "relaxed_in": "r²SCAN", "starting_structure": "a calculated one from the Alexandria database"}, "ground_state": {"method": "r²SCAN", "program": "dft", "energy_above_hull_meV_per_atom": 57, "magnetic_order": "none"}, "notes_on_the_results": {"notes": ["Without the coupling, neither edge is a threefold level that lies clear of the other bands, so no split-off energy is given."]}, "run_times": {"this_property": ["r²SCAN+SOC single point with band energies (14 atoms, 4×4×4 k-mesh, with a search for the band edges over many further k-points): 15 s on 16 vCPUs (AMD EPYC)."]}}